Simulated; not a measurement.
{"formula": "Y3CrS6", "space_group": "Pnnm", "property": "phonon spectrum", "method": {"name": "harmonic phonons by finite displacements in r²SCAN", "program": "The DFT code for the forces and phonopy 4.13 for the interpolation, with our own scripts for the force constants and sums", "known_error": "In our tests of r²SCAN on magnetic insulators, mostly with a U, the highest optical frequency at Γ, without any longitudinal shift, was typically 1% from the measured one and at worst 35% (17 crystals), and the entropy, which lacks the spins' part, up to 22% too low (4)."}, "notes": ["The force constants are from frozen waves at 8 distinct wavevectors, on a superlattice that is at least 7 Å across.", "The LO–TO splitting is from Born charges and ε∞ found by perturbation theory with PBEsol+U, on the crystal as relaxed in PBEsol+U, with a U of 2.8 eV on Cr, so the longitudinal modes and the highest frequency are less sure than the rest.", "The optical frequencies at Γ are without the shift of the longitudinal modes.", "On a superlattice under 10 Å across the displacements may be off by 5% or more, since it has few of the long waves on which they rest.", "The sums over the modes are given whether or not the crystal survives to each temperature, and leave out anharmonicity, thermal expansion and the spins' part.", "An instability between the calculated wavevectors could be missed, as could a weak one to a uniform strain.", "The Debye temperature is that of a Debye spectrum with the same mean frequency, and can lie far from the usual one, which rests on the sound waves.", "The dispersion's lines are in the reciprocal axes of the conventional cell, and run from Γ up to the wave that doubles the primitive cell. A point with * is interpolated, which is least sure for the lowest branches, and can make a real mode imaginary. At ζ = 0 the longitudinal modes have their shift for that direction. On a superlattice under 10 Å across, a low mode with * can be off by half or more, as one was in our test of HfVGe. Only the lowest and the highest modes are listed, and … stands for the rest.", "Wavevectors q are in the reciprocal axes of the conventional cell.", "The remaining notes are on the crystal's structure and ground state.", "r²SCAN can choose the wrong magnetic order, or give one to a crystal that really has none."], "caution": "The crystal's structure or ground state is in some doubt; see the notes after the results.", "structure": {"cell": {"a": 13.318, "b": 15.973, "c": 3.769}, "sites": [["Y", "4g", 0.2436, 0.099, 0], ["Y", "4g", 0.3178, 0.8527, 0], ["Y", "4g", 0.4514, 0.2792, 0], ["Cr", "2a", 0, 0, 0], ["Cr", "2c", 0, 0.5, 0], ["S", "4g", 0.1044, 0.2472, 0], ["S", "4g", 0.1194, 0.8917, 0], ["S", "4g", 0.1802, 0.4803, 0], ["S", "4g", 0.1879, 0.7104, 0], ["S", "4g", 0.4171, 0.5748, 0], ["S", "4g", 0.4792, 0.0975, 0]], "relaxed_in": "r²SCAN", "starting_structure": "a calculated one from the Materials Project"}, "values": {"has_imaginary_modes": false, "highest_frequency_cm-1": 400, "optical_frequencies_at_gamma_cm-1": [54, 65, 70, 70, 71, 74, 79, 80, 80, 87, 87, 88, 93, 95, 96, 100, 102, 111, 115, 116, 117, 118, 122, 122, 124, 127, 128, 131, 131, 134, 134, 142, 149, 152, 153, 158, 158, 166, 168, 174, 177, 181, 188, 190, 191, 198, 201, 202, 202, 202, 208, 210, 210, 214, 214, 215, 219, 225, 225, 225, 227, 228, 228, 230, 230, 235, 236, 236, 236, 239, 240, 245, 246, 247, 248, 250, 251, 253, 254, 255, 258, 261, 263, 266, 266, 266, 268, 268, 270, 273, 277, 280, 281, 282, 284, 292, 292, 292, 296, 302, 302, 311, 311, 312, 317, 317, 321, 325, 327, 330, 340, 341, 342, 372, 372, 392, 397], "highest_longitudinal_frequency_at_gamma_cm-1": 400, "frequencies_at_zone_boundary_cm-1": {"q = (0, 1/2, 0)": [33, 33, 38, 38, 59, 59, 71, 71, 77, 77, 81, 81, 87, 87, 88, 88, 100, 100, 101, 101, 108, 108, 111, 111, 122, 122, 124, 124, 130, 130, 131, 131, 137, 137, 141, 141, 156, 156, 159, 159, 170, 170, 180, 180, 185, 185, 187, 187, 200, 200, 202, 202, 206, 206, 211, 211, 213, 213, 217, 217, 226, 226, 226, 226, 228, 228, 230, 230, 235, 235, 236, 236, 240, 240, 247, 247, 248, 248, 251, 251, 253, 253, 257, 257, 264, 264, 266, 266, 270, 270, 273, 273, 277, 277, 282, 282, 291, 291, 292, 292, 295, 295, 299, 299, 312, 312, 319, 319, 320, 320, 325, 325, 338, 338, 349, 349, 372, 372, 397, 397], "q = (1/2, 0, 0)": [36, 36, 42, 42, 59, 59, 69, 69, 78, 78, 78, 78, 83, 83, 91, 91, 97, 97, 108, 108, 109, 109, 115, 115, 117, 117, 122, 122, 129, 129, 130, 130, 139, 139, 145, 145, 151, 151, 156, 156, 172, 172, 176, 176, 183, 183, 193, 193, 198, 198, 202, 202, 207, 207, 211, 211, 218, 218, 219, 219, 225, 225, 226, 226, 230, 230, 231, 231, 235, 235, 236, 236, 240, 240, 248, 248, 250, 250, 253, 253, 255, 255, 258, 258, 262, 262, 266, 266, 268, 268, 269, 269, 274, 274, 280, 280, 285, 285, 292, 292, 298, 298, 305, 305, 313, 313, 315, 315, 320, 320, 328, 328, 334, 334, 347, 347, 372, 372, 397, 397], "q = (1/2, 1/2, 0)": [43, 43, 49, 49, 54, 54, 56, 56, 84, 84, 87, 87, 93, 93, 94, 94, 96, 96, 102, 102, 105, 105, 110, 110, 110, 110, 121, 121, 122, 122, 130, 130, 142, 142, 151, 151, 151, 151, 167, 167, 170, 170, 177, 177, 179, 179, 192, 192, 202, 202, 202, 202, 206, 206, 210, 210, 216, 216, 218, 218, 225, 225, 227, 227, 229, 229, 230, 230, 235, 235, 236, 236, 240, 240, 248, 248, 252, 252, 253, 253, 253, 253, 259, 259, 260, 260, 266, 266, 269, 269, 270, 270, 274, 274, 283, 283, 288, 288, 292, 292, 295, 295, 298, 298, 310, 310, 320, 320, 322, 322, 329, 329, 332, 332, 350, 350, 373, 373, 396, 396], "q = (0, 1/2, 1/2)": [89, 89, 92, 92, 99, 99, 102, 102, 110, 110, 111, 111, 118, 118, 119, 119, 124, 124, 130, 130, 138, 138, 141, 141, 155, 155, 161, 161, 163, 163, 164, 164, 169, 169, 178, 178, 187, 187, 190, 190, 193, 193, 196, 196, 199, 199, 202, 202, 205, 205, 209, 209, 212, 212, 213, 213, 218, 218, 228, 228, 228, 228, 229, 229, 231, 231, 236, 236, 241, 241, 246, 246, 250, 250, 251, 251, 252, 252, 258, 258, 263, 263, 263, 263, 265, 265, 268, 268, 270, 270, 277, 277, 278, 278, 280, 280, 283, 283, 289, 289, 292, 292, 295, 295, 297, 297, 298, 298, 302, 302, 316, 316, 319, 319, 322, 322, 365, 365, 385, 385], "q = (0, 0, 1/2)": [90, 90, 92, 92, 100, 100, 102, 102, 111, 111, 111, 111, 115, 115, 119, 119, 126, 126, 131, 131, 136, 136, 142, 142, 154, 154, 158, 158, 161, 161, 169, 169, 175, 175, 176, 176, 187, 187, 188, 188, 192, 192, 198, 198, 201, 201, 202, 202, 202, 202, 207, 207, 214, 214, 215, 215, 216, 216, 225, 225, 228, 228, 229, 229, 233, 233, 238, 238, 239, 239, 245, 245, 246, 246, 253, 253, 255, 255, 257, 257, 261, 261, 264, 264, 265, 265, 270, 270, 272, 272, 274, 274, 278, 278, 280, 280, 284, 284, 288, 288, 291, 291, 296, 296, 297, 297, 299, 299, 302, 302, 315, 315, 320, 320, 322, 322, 365, 365, 385, 385], "q = (1/2, 1/2, 1/2)": [90, 90, 91, 91, 101, 101, 102, 102, 107, 107, 112, 112, 118, 118, 119, 119, 126, 126, 130, 130, 136, 136, 141, 141, 155, 155, 158, 158, 164, 164, 164, 164, 174, 174, 179, 179, 185, 185, 189, 189, 195, 195, 195, 195, 198, 198, 200, 200, 207, 207, 210, 210, 211, 211, 216, 216, 217, 217, 224, 224, 230, 230, 232, 232, 234, 234, 235, 235, 240, 240, 246, 246, 249, 249, 251, 251, 254, 254, 255, 255, 257, 257, 262, 262, 264, 264, 269, 269, 271, 271, 277, 277, 278, 278, 280, 280, 286, 286, 286, 286, 292, 292, 295, 295, 298, 298, 299, 299, 303, 303, 316, 316, 319, 319, 321, 321, 365, 365, 385, 385], "q = (1/2, 0, 1/2)": [90, 90, 91, 91, 101, 101, 102, 102, 107, 107, 114, 114, 115, 115, 122, 122, 124, 124, 130, 130, 135, 135, 142, 142, 154, 154, 156, 156, 160, 160, 174, 174, 174, 174, 176, 176, 186, 186, 188, 188, 195, 195, 196, 196, 196, 196, 201, 201, 208, 208, 210, 210, 213, 213, 213, 213, 217, 217, 223, 223, 230, 230, 232, 232, 234, 234, 237, 237, 239, 239, 243, 243, 248, 248, 250, 250, 256, 256, 257, 257, 257, 257, 262, 262, 266, 266, 268, 268, 272, 272, 276, 276, 277, 277, 280, 280, 284, 284, 289, 289, 289, 289, 296, 296, 298, 298, 300, 300, 304, 304, 315, 315, 319, 319, 321, 321, 365, 365, 385, 385]}, "dispersion_cm-1": {"(ζ, 0, 0)": {"ζ = 0": [0, 0, 0, 55, 65, 69, 70, 71, 74, 80, 80, 82, 87, 87, 88, 93, 95, "…", 345, 372, 372, 392, 400], "ζ = 1/4*": [19, 21, 36, 49, 59, 63, 65, 73, 75, 76, 77, 85, 86, 87, 93, "…", 346, 346, 372, 372, 394, 399], "ζ = 1/2": [36, 36, 42, 42, 59, 59, 69, 69, 77, 77, 78, 78, 83, 83, 91, 91, 97, 97, 108, 108, 109, 109, 115, 115, 117, 117, 122, 122, 129, 129, "…", 328, 328, 334, 334, 347, 347, 372, 372, 397, 397]}, "(0, ζ, 0)": {"ζ = 0": [0, 0, 0, 54, 65, 70, 70, 71, 74, 79, 80, 80, 87, 87, 88, 93, 95, "…", 345, 372, 372, 395, 397], "ζ = 1/4*": [16, 19, 29, 51, 56, 59, 72, 77, 80, 80, 80, 84, 85, 86, 89, "…", 346, 347, 372, 372, 396, 397], "ζ = 1/2": [33, 33, 38, 38, 59, 59, 71, 71, 77, 77, 81, 81, 87, 87, 88, 88, 100, 100, 101, 101, 108, 108, 111, 111, 122, 122, 124, 124, 130, 130, "…", 325, 325, 338, 338, 349, 349, 372, 372, 397, 397]}, "(0, 0, ζ)": {"ζ = 0": [0, 0, 0, 54, 65, 69, 70, 71, 74, 79, 80, 80, 87, 87, 88, 93, 95, "…", 342, 372, 372, 392, 397], "ζ = 1/4*": [73, 74, 82, 84, 88, 91, 93, 93, 95, 98, 98, 107, 110, 115, 116, "…", 327, 367, 367, 387, 388], "ζ = 1/2": [89, 89, 92, 92, 99, 99, 102, 102, 111, 111, 111, 111, 115, 115, 119, 119, 126, 126, 131, 131, 136, 136, 142, 142, 154, 154, 158, 158, 161, 161, "…", 315, 315, 320, 320, 322, 322, 365, 365, 385, 385]}}, "density_of_states": {"bin_width_cm-1": 20, "percent_of_modes": [0, 0, 1, 2, 6, 7, 6, 7, 6, 6, 9, 8, 11, 10, 10, 6, 3, 0, 2, 2]}, "mean_frequency_cm-1": 214, "mean_frequency_by_element_cm-1": {"Y": 147, "Cr": 222, "S": 247}, "debye_temperature_of_the_mean_frequency_K": 411, "widest_gap_cm-1": 15, "branch_groups": [{"branches": 116, "range_cm-1": [0, 350], "kinetic_energy_percent": {"S": 59, "Y": 31}}, {"branches": 2, "range_cm-1": [365, 373], "kinetic_energy_percent": {"S": 96}}, {"branches": 2, "range_cm-1": [385, 400], "kinetic_energy_percent": {"S": 70, "Cr": 29}}], "zero_point_energy_meV_per_atom": 39.8, "vibrational_free_energy_meV_per_atom": {"50 K": 40, "100 K": 37, "200 K": 24, "298 K": 0, "600 K": -114, "1000 K": -324}, "vibrational_entropy_J_per_K_mol_atoms": {"50 K": 1.6, "100 K": 7.2, "200 K": 18.7, "298 K": 27.4, "600 K": 43.9, "1000 K": 56.4}, "isochoric_heat_capacity_J_per_K_mol_atoms": {"50 K": 4.2, "100 K": 12.4, "200 K": 20.3, "298 K": 22.6, "600 K": 24.3, "1000 K": 24.7}, "isochoric_specific_heat_at_298_K_J_per_g_K": 0.443, "mean_on_site_force_constant_N_per_m": {"Y": 131, "Cr": 170, "S": 122}, "rms_displacement_along_one_axis_at_298_K_Å": {"Y": 0.079, "Cr": 0.074, "S": 0.079}, "rms_displacement_along_one_axis_at_0_K_Å": {"Y": 0.039, "Cr": 0.042, "S": 0.049}, "rms_displacement_by_axis_at_298_K_Å": {"Y": {"a": 0.084, "b": 0.083, "c": 0.069}, "Cr": {"a": 0.073, "b": 0.073, "c": 0.074}, "S": {"a": 0.081, "b": 0.079, "c": 0.077}}}, "ground_state": {"method": "r²SCAN", "program": "dft", "energy_above_hull_meV_per_atom": 6, "magnetic_order": "ferromagnetic", "kind_of_order_is_decided_in_this_method": false}, "notes_on_the_results": {"notes": ["The zone's boundary is listed only where a wave doubles the cell. The softest mode there has 55% of its kinetic energy on Y and 36% on S, and moves the atoms mostly along a.", "The forces are those of its calculated ferromagnetic order at 0 K.", "The remaining notes are on the crystal's structure and ground state.", "The magnetic order is undecided, since the lowest states are too close to rank with confidence.", "The gap depends on the order: in r²SCAN and on the same k-points, another state, with opposed spins and no net moment, has a gap that is 0.09 eV wider.", "Without a U, the gap in r²SCAN of a compound with moments on an open d shell can be several times too narrow."]}, "run_times": {"this_property": ["r²SCAN single point, 169 runs (spin-polarised): from 43 s (40 atoms, 64 k-points) to 7.8 min (80 atoms, 32 k-points) on 16 vCPUs, summing to 10 h.", "PBEsol+U single point, 6 runs (40 atoms, 12 k-points, spin-polarised): 35 to 50 s each on 4 vCPUs (AMD EPYC), summing to 4.3 min.", "PBEsol+U single point, 2 runs (40 atoms, spin-polarised): 26 s (64 k-points) and 27 s (60 k-points) on 16 vCPUs (AMD EPYC).", "PBEsol+U search for the lowest filling of the orbitals (40 atoms, 4 k-points, spin-polarised, light settings): 44 s on 4 vCPUs (AMD EPYC).", "PBEsol+U relaxation (40 atoms, 28 k-points, spin-polarised, 6 steps): 45 s on 16 vCPUs (AMD EPYC).", "PBEsol+U single point with band energies, 2 runs (40 atoms, 60 k-points, spin-polarised): 23 s (bands at 4 k-points) and 78 s (bands at 64 k-points) on 16 vCPUs.", "PBEsol+U DFPT permittivity and Born charges with their ground state (40 atoms, 60 k-points, further k-points of its own for the field's response, spin-polarised): 10 min on 16 vCPUs (AMD EPYC).", "phonopy, phonon spectrum and thermal properties from given force constants (40 atoms): 15 s on 4 vCPUs (Intel Xeon).", "phonopy, phonon density of states from given force constants (40 atoms): 2 s on 4 vCPUs (Intel Xeon).", "phonopy, phonon dispersion from given force constants (40 atoms): 2 s on 4 vCPUs (Intel Xeon).", "Together these used 170 vCPU-hours."]}}